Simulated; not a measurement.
{"series": "the reactions of one O vacancy (at O117, a vacancy of O) in a stack of amorphous Al₂O₃ on amorphous InGaZnO₄, by the reagent", "what_changes": "the reagent", "about": "These values are gathered from the members' own records, and the series may have further members that aren't given here. A pair of members is compared in the methods that have both. The methods disagree on it if two put it in opposite orders, each by more than any stated margin, and it's otherwise too close to tell if one is within that margin. Signs are counted likewise. A percentage is null where the mean size is within the margin. Agreement between methods doesn't show that they're right.", "quantities": [{"quantity": "the barrier from the start, in eV", "methods_and_checks": ["Plane-wave PAW DFT, with waves that fade out about a cutoff of 510 eV and end at 561, the one k-point (¼, ¼, ¼) and 0.01 eV of Gaussian smearing. A learned potential proposed each route, and r²SCAN and HSE06 each relaxed its ends and its elastic band, unless a member's note says otherwise. The other hybrids are single points on HSE06's path, and the other functionals on r²SCAN's. Each member has its own lowest route, so the partner atoms can differ, as well as what the series changes. A route has a start and an end. Each is this route's own local minimum, with the reactants or the products side by side, and their lowest form can lie well under it. Against 10 measured activation energies of H₂'s reaction with dangling bonds and of the H's loss, with zero-point terms, HSE06 was 0.35 eV off on average (16% of their size). That missed our marks, but beat predicting no change between like cases. The others' mean misses were: HISS 0.36 eV (17%), r²SCAN 0.39 eV (18%). At the Si and Ge of a channel, its barriers counted from H₂ in the gas were on average 0.33 eV too low (21%), and its energies to free an H atom 0.48 eV too high (18%). Some of the measured barriers count from H₂ dissolved in the oxide, which could move that first error by 0.1 eV (6%) either way. Those are all in Si, SiGe, SiC or SiO₂, and no other material's, passivant's or step's energy was checked."], "members": [{"member": "H that leaves", "note": "The step is H in the O vacancy → the vacancy + H on a nearby anion, in a cell of charge +1. The two paths differ in whether In31–O106 changes, so some of the functionals' spread may come from that.", "HSE06": 1.38, "HISS": 1.56, "r²SCAN": 1.41}, {"member": "a proton that strips its H", "note": "The step is H in the O vacancy + H on a nearby anion → the vacancy + H₂, in a cell of charge +2. In r²SCAN another route's end, with the products placed otherwise, lies 0.93 eV under this one's, so the barrier from there is that much higher. The two paths differ in whether In31–O106 changes, so some of the functionals' spread may come from that.", "HSE06": 1.39, "HISS": 1.44, "r²SCAN": 1.33}], "agreement": {"margin": 0.05, "all methods": {"on_each_member's_sign": {"agree": 2, "disagree": 0}, "on_each_pair's_order": {"agree": 0, "disagree": 0, "too_close_to_tell": 1}}, "HISS against HSE06": {"on_each_member's_sign": {"agree": 2, "disagree": 0}, "on_each_pair's_order": {"agree": 0, "disagree": 0, "too_close_to_tell": 1}, "mean_difference": 0.115, "mean_absolute_difference_as_percent_of_the_mean_size": 8.3, "mean_absolute_difference_in_changes_between_members_as_percent_of_their_mean_size": null}, "r²SCAN against HSE06": {"on_each_member's_sign": {"agree": 2, "disagree": 0}, "on_each_pair's_order": {"agree": 0, "disagree": 0, "too_close_to_tell": 1}, "mean_difference": -0.015, "mean_absolute_difference_as_percent_of_the_mean_size": 3.2, "mean_absolute_difference_in_changes_between_members_as_percent_of_their_mean_size": null}}}, {"quantity": "the reverse barrier, in eV", "methods_and_checks": [{"for": ["H that leaves", "a proton that strips its H"], "about": "Plane-wave PAW DFT, with waves that fade out about a cutoff of 510 eV and end at 561, the one k-point (¼, ¼, ¼) and 0.01 eV of Gaussian smearing. A learned potential proposed each route, and r²SCAN and HSE06 each relaxed its ends and its elastic band, unless a member's note says otherwise. The other hybrids are single points on HSE06's path, and the other functionals on r²SCAN's. Each member has its own lowest route, so the partner atoms can differ, as well as what the series changes. A route has a start and an end. Each is this route's own local minimum, with the reactants or the products side by side, and their lowest form can lie well under it. Against 10 measured activation energies of H₂'s reaction with dangling bonds and of the H's loss, with zero-point terms, HSE06 was 0.35 eV off on average (16% of their size). That missed our marks, but beat predicting no change between like cases. The others' mean misses were: HISS 0.36 eV (17%), r²SCAN 0.39 eV (18%). At the Si and Ge of a channel, its barriers counted from H₂ in the gas were on average 0.33 eV too low (21%), and its energies to free an H atom 0.48 eV too high (18%). Some of the measured barriers count from H₂ dissolved in the oxide, which could move that first error by 0.1 eV (6%) either way. Those are all in Si, SiGe, SiC or SiO₂, and no other material's, passivant's or step's energy was checked."}, {"for": ["H₂"], "about": "Plane-wave PAW DFT, with waves that fade out about a cutoff of 510 eV and end at 561, the one k-point (¼, ¼, ¼) and 0.01 eV of Gaussian smearing. A learned potential proposed each route, and r²SCAN and HSE06 each relaxed its ends and its elastic band, unless a member's note says otherwise. The other hybrids are single points on HSE06's path, and the other functionals on r²SCAN's. Each member has its own lowest route, so the partner atoms can differ, as well as what the series changes. A route has a start and an end. Each is this route's own local minimum, with the reactants or the products side by side, and their lowest form can lie well under it. A site alone was relaxed once from the clean stack's structure, with no search for lower forms. Against 10 measured activation energies of H₂'s reaction with dangling bonds and of the H's loss, with zero-point terms, HSE06 was 0.35 eV off on average (16% of their size). That missed our marks, but beat predicting no change between like cases. The others' mean misses were: HISS 0.36 eV (17%), r²SCAN 0.39 eV (18%). At the Si and Ge of a channel, its barriers counted from H₂ in the gas were on average 0.33 eV too low (21%), and its energies to free an H atom 0.48 eV too high (18%). Some of the measured barriers count from H₂ dissolved in the oxide, which could move that first error by 0.1 eV (6%) either way. Those are all in Si, SiGe, SiC or SiO₂, and no other material's, passivant's or step's energy was checked."}], "members": [{"member": "H that leaves", "note": "The step is H in the O vacancy → the vacancy + H on a nearby anion, in a cell of charge +1. The two paths differ in whether In31–O106 changes, so some of the functionals' spread may come from that.", "HSE06": 1.18, "HISS": 1.23, "r²SCAN": 1.03}, {"member": "H₂", "note": "The step is the O vacancy + H₂ → 2 H on its cations. In HSE06 O130 has left its own site at the start, and lies 0.4 Å from the vacancy's. So the vacancy has moved, and the energies that use the start include that move. The two paths differ in whether O82–Al149, Ga8–O130, In25–H271, O82–Al176 and In40–O130 change, so some of the functionals' spread may come from that.", "HSE06": 1.81, "HISS": 2.11, "r²SCAN": 1.66, "r²SCAN+rVV10": 1.64, "RPBE": 1.48}, {"member": "a proton that strips its H", "note": "The step is H in the O vacancy + H on a nearby anion → the vacancy + H₂, in a cell of charge +2. In r²SCAN another route's end, with the products placed otherwise, lies 0.93 eV under this one's, so the barrier from there is that much higher. The two paths differ in whether In31–O106 changes, so some of the functionals' spread may come from that.", "HSE06": 0.08, "HISS": 0.05, "r²SCAN": 0.14}], "agreement": {"margin": 0.05, "all methods": {"on_each_member's_sign": {"agree": 2, "disagree": 0, "too_close_to_tell": 1}, "on_each_pair's_order": {"agree": 3, "disagree": 0}}, "HISS against HSE06": {"on_each_member's_sign": {"agree": 2, "disagree": 0, "too_close_to_tell": 1}, "on_each_pair's_order": {"agree": 3, "disagree": 0}, "mean_difference": 0.107, "mean_absolute_difference_as_percent_of_the_mean_size": 12.4, "mean_absolute_difference_in_changes_between_members_as_percent_of_their_mean_size": 19.1}, "r²SCAN against HSE06": {"on_each_member's_sign": {"agree": 3, "disagree": 0}, "on_each_pair's_order": {"agree": 3, "disagree": 0}, "mean_difference": -0.08, "mean_absolute_difference_as_percent_of_the_mean_size": 11.7, "mean_absolute_difference_in_changes_between_members_as_percent_of_their_mean_size": 12.1}}}, {"quantity": "the reaction energy, in eV", "methods_and_checks": ["Plane-wave PAW DFT, with waves that fade out about a cutoff of 510 eV and end at 561, the one k-point (¼, ¼, ¼) and 0.01 eV of Gaussian smearing. A learned potential proposed each route, and r²SCAN and HSE06 each relaxed its ends and its elastic band, unless a member's note says otherwise. The other hybrids are single points on HSE06's path, and the other functionals on r²SCAN's. Each member has its own lowest route, so the partner atoms can differ, as well as what the series changes. A route has a start and an end. Each is this route's own local minimum, with the reactants or the products side by side, and their lowest form can lie well under it. Against 10 measured activation energies of H₂'s reaction with dangling bonds and of the H's loss, with zero-point terms, HSE06 was 0.35 eV off on average (16% of their size). That missed our marks, but beat predicting no change between like cases. The others' mean misses were: HISS 0.36 eV (17%), r²SCAN 0.39 eV (18%). At the Si and Ge of a channel, its barriers counted from H₂ in the gas were on average 0.33 eV too low (21%), and its energies to free an H atom 0.48 eV too high (18%). Some of the measured barriers count from H₂ dissolved in the oxide, which could move that first error by 0.1 eV (6%) either way. Those are all in Si, SiGe, SiC or SiO₂, and no other material's, passivant's or step's energy was checked."], "members": [{"member": "H that leaves", "note": "The step is H in the O vacancy → the vacancy + H on a nearby anion, in a cell of charge +1. The two paths differ in whether In31–O106 changes, so some of the functionals' spread may come from that.", "HSE06": 0.2, "HISS": 0.33, "r²SCAN": 0.38}, {"member": "a proton that strips its H", "note": "The step is H in the O vacancy + H on a nearby anion → the vacancy + H₂, in a cell of charge +2. In r²SCAN another route's end, with the products placed otherwise, lies 0.93 eV under this one's, so the barrier from there is that much higher. The two paths differ in whether In31–O106 changes, so some of the functionals' spread may come from that.", "HSE06": 1.31, "HISS": 1.39, "r²SCAN": 1.19}], "agreement": {"margin": 0.05, "all methods": {"on_each_member's_sign": {"agree": 2, "disagree": 0}, "on_each_pair's_order": {"agree": 1, "disagree": 0}}, "HISS against HSE06": {"on_each_member's_sign": {"agree": 2, "disagree": 0}, "on_each_pair's_order": {"agree": 1, "disagree": 0}, "mean_difference": 0.105, "mean_absolute_difference_as_percent_of_the_mean_size": 13.9, "mean_absolute_difference_in_changes_between_members_as_percent_of_their_mean_size": 4.5}, "r²SCAN against HSE06": {"on_each_member's_sign": {"agree": 2, "disagree": 0}, "on_each_pair's_order": {"agree": 1, "disagree": 0}, "mean_difference": 0.03, "mean_absolute_difference_as_percent_of_the_mean_size": 19.9, "mean_absolute_difference_in_changes_between_members_as_percent_of_their_mean_size": 27.0}}}]}